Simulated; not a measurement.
{"material": "amorphous La₀.₇Sc₀.₃O₁.₅ on 4H-SiC", "family": "amorphous insulators on GaN and silicon carbide", "design": {"channel": "4H-SiC", "host": "La", "guest": "Sc", "share": 0.3, "nitrogen": 0}, "what": "band alignment of amorphous La₀.₇Sc₀.₃O₁.₅ on 4H-SiC(0001)", "method": "The line-up is the mean of 10 stacks in r²SCAN, and the insulator's edges are the median of 6 vibrating cells in dielectric-dependent PBE0. All were quenched with the learned potential PET-MAD. The channel's edges are HSE06's, with spin–orbit coupling. The code is our DFT code, but for the channel's lattice and spin–orbit shift and the permittivity, which are VASP's. The interfaces are abrupt, with no interlayer. A stack has a gap if r²SCAN gives it over 0.3 eV at its one k-point. The others are averaged in, and the barriers are unsound if they are the majority. The optical permittivity is from r²SCAN in VASP.", "check_against_measurements": {"summary": "Barriers for holes were compared with 18 photoemission values from three groups, mostly of simple oxides on GaN. A change of insulator within one group's values was 0.63 eV off, against 1.03 eV for predicting no change, but among the metal oxides alone it was hardly better than predicting no change. Barriers for electrons failed the same check (1.6 eV off, no better than no change), and oxynitrides, the interface's own dipole and the other properties are unchecked.", "properties": {"barrier for holes": {"bar": "missed, with an error in a change of 0.63 eV, where 0.5 was allowed and predicting no change gives 1.03", "least_change_taken_as_resolved": "0.65 eV"}}, "failed": {"barrier for electrons": "an error in a change of 1.63 eV, against a bar of 0.50 and 1.60 for predicting no change"}}, "known_limit": "Against 12 measured cases on GaN and SiC, ten of this method's conduction edges were within about 0.8 eV, as often high as low. MgO's was about 3 eV too low, and that of an oxide of Al and Ti 1.5 eV too high. So a change in the barrier for electrons between insulators was no better than predicting none.", "caveats": ["By our own rule, a cell is partly crystallised if its cations' strongest Bragg peak is over half a perfect crystal's. Glassy ones have 0.15 to 0.4 of it, and some lie between.", "The hybrid's gaps of these glasses can miss those of real films by about 2 eV either way. Silica's is 9.9 eV against a measured 8.9 (Afanas'ev and Stesmans, 2000), and MgO's barriers on GaN are 2.3 eV for holes and 0.1 for electrons, against a measured 1.2 and 2.8 (Supardan and colleagues, 2019)."], "percent_of_stacks_with_a_gap": 100.0, "channel_gap_ev": 3.137, "values": {"electron_barrier_ev": 0.211, "hole_barrier_ev": 1.825, "insulator_gap_ev": 5.173, "density_g_cm3": 5.447, "optical_permittivity": 4.137}, "standard_errors_of_sampling": {"electron_barrier_ev": 0.148, "hole_barrier_ev": 0.117, "insulator_gap_ev": 0.095, "density_g_cm3": 0.034, "optical_permittivity": 0.025}, "partly_crystallised_but_counted_with_the_rest": {"stacks": "0 of 10", "cells_of_the_glass": "0 of 6"}, "definitions": "The barrier for holes is the channel's valence edge less the insulator's, and that for electrons is the insulator's conduction edge less the channel's. By our own rule, the glass's valence edge passes over one filled level for every 20 anions, which in oxides usually puts it 0.2 to 0.7 eV under the highest, and with nitrogen can put it further. Its conduction edge passes over up to as many empty levels that are spread over fewer than ten atoms.", "run_times": ["r²SCAN and HSE06 on the channel's crystal in our DFT code (8 atoms): 8 s on 16 vCPUs (Intel Xeon).", "melt, quench and vibrations of the glass with PET-MAD, 6 runs (100 atoms): 1,691 to 1,967 s each on 4 vCPUs (AMD EPYC).", "r²SCAN relaxation of the glass in our DFT code, 6 runs (100 atoms): 163 to 811 s each on 16 vCPUs (AMD EPYC, Intel Xeon).", "levels of the glass in our DFT code, once with HSE06 and twice with dielectric-dependent PBE0, 6 runs (100 atoms): 260 to 1,423 s each on 16 vCPUs (AMD EPYC, Intel Xeon).", "melt and quench of the insulator on the channel with PET-MAD, 10 runs (270 atoms): 634 to 1,962 s each on 16 vCPUs (AMD EPYC, Intel Xeon).", "r²SCAN relaxation of the stack in our DFT code, 10 runs (366 atoms): 245 to 580 s each on 16 vCPUs (AMD EPYC, Intel Xeon)."]}